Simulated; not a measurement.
{"formula": "CdC7H2O6·3H2O", "space_group": "P1", "property": "Seebeck coefficient against doping and temperature", "of": {"carriers": "electrons"}, "method": {"name": "Boltzmann equation at a constant relaxation time, on r²SCAN's bands with spin–orbit coupling", "program": "The DFT code and BoltzTraP2 26.3.1", "known_error": "In our only tests with gaps over 1 eV in r²SCAN, on three oxides and TiCoSb, whose gaps reach 2.2 eV, it fell short of all 14 measured coefficients, typically by a third."}, "notes": ["BoltzTraP2 interpolated the bands from 163 k-points that symmetry leaves distinct, and misses further points near the edges by about 1 meV.", "Each mass is that of one parabolic band with as many electrons and the same conductivity or Seebeck coefficient.", "The values without an axis are for grains of all orientations side by side. In so low a symmetry the axes are the conductivity's principal ones, which are found anew at each doping and temperature.", "While one sign of carrier conducts, the coefficient depends on how the relaxation time changes with energy, and not on its length. The second set of values has scattering in proportion to the density of states, which in doped crystals missed measurements by more, nearly always falling short, and sometimes had the wrong sign.", "The highest power factor is sought among the dopings of 10¹⁷ to 10²¹ per cm³ that give the coefficient the carriers' own sign, and leave the Fermi level within 0.5 eV of the gap.", "Doping only moves the Fermi level in the static crystal's bands, which is crude at 10²¹ per cm³. Phonon drag and polarons are left out, and whether the crystal can be so doped or so heated isn't calculated.", "The remaining notes are on the crystal's structure and ground state.", "The gap in r²SCAN is typically 20 to 30% too narrow, by our tests."], "caution": "Some of these results are doubtful; see the notes after them.", "values": {"net_doping_per_cm3": [1e+18, 1e+19, 1e+20, 1e+21], "seebeck_coefficient_microvolt_per_K": {"300 K": [-714, -516, -321, -142], "600 K": [-773, -575, -376, -176], "900 K": [-786, -588, -389, -184]}, "seebeck_coefficient_with_scattering_by_density_of_states_microvolt_per_K": {"300 K": [-644, -447, -254, -110], "600 K": [-758, -560, -363, -180], "900 K": [-792, -594, -396, -199]}, "seebeck_coefficient_by_axis_microvolt_per_K": {"best conducting": {"300 K": [-717, -519, -324, -147], "600 K": [-776, -578, -379, -178], "900 K": [-787, -589, -390, -185]}, "second": {"300 K": [-727, -529, -336, -153], "600 K": [-784, -585, -387, -186], "900 K": [-795, -596, -397, -193]}, "third": {"300 K": [-690, -492, -292, -105], "600 K": [-744, -545, -347, -149], "900 K": [-765, -567, -368, -166]}}, "conductivity_over_relaxation_time_1e18_per_ohm_m_s": {"300 K": [0.0047, 0.047, 0.46, 4.0], "600 K": [0.0035, 0.035, 0.35, 3.2], "900 K": [0.0028, 0.028, 0.28, 2.6]}, "conductivity_over_relaxation_time_by_axis_1e18_per_ohm_m_s": {"best conducting": {"300 K": [0.0088, 0.088, 0.87, 7.7], "600 K": [0.0067, 0.067, 0.66, 6.2], "900 K": [0.0054, 0.054, 0.54, 5.0]}, "second": {"300 K": [0.0028, 0.028, 0.28, 2.5], "600 K": [0.0023, 0.023, 0.23, 2.1], "900 K": [0.0019, 0.019, 0.19, 1.8]}, "third": {"300 K": [0.0026, 0.026, 0.25, 1.8], "600 K": [0.0015, 0.015, 0.15, 1.2], "900 K": [0.0011, 0.011, 0.1, 0.91]}}, "fermi_level_above_the_conduction_band_bottom_eV": {"300 K": [-0.15, -0.09, -0.03, 0.04], "600 K": [-0.36, -0.24, -0.12, 0.01], "900 K": [-0.58, -0.41, -0.23, -0.03]}, "conductivity_mass_in_electron_masses": {"300 K": [5.9, 6.0, 6.1, 7.1], "600 K": [8.1, 8.1, 8.2, 8.9], "900 K": [10, 10, 10, 11]}, "seebeck_mass_in_electron_masses": {"300 K": [5.5, 5.5, 5.6, 5.7], "600 K": [4.4, 4.4, 4.3, 3.9], "900 K": [3.2, 3.2, 3.2, 2.8]}, "highest_power_factor_over_relaxation_time_1e10_W_per_m_K2_s": {"300 K": 8.2, "600 K": 10, "900 K": 8.9}, "doping_at_that_power_factor_per_cm3": {"300 K": 7e+20, "600 K": 9e+20, "900 K": 9e+20}, "seebeck_coefficient_at_that_power_factor_microvolt_per_K": {"300 K": -164, "600 K": -190, "900 K": -199}, "gap_of_these_bands_eV": 3.21}, "structure": {"cell": {"a": 5.35, "b": 6.273, "c": 8.14, "alpha": 97.94, "beta": 105.17, "gamma": 110.21}, "sites": [["Cd", "1a", -0.007, -0.0023, -0.0055], ["H", "1a", 0.0272, 0.4537, 0.5023], ["H", "1a", 0.0797, 0.4461, 0.9478], ["H", "1a", 0.3439, 0.1763, 0.7416], ["H", "1a", 0.3877, 0.1772, 0.559], ["H", "1a", 0.3712, 0.755, 0.8259], ["H", "1a", 0.4959, 0.5662, 0.7884], ["H", "1a", 0.6671, 0.9651, 0.5878], ["H", "1a", 0.7989, 0.292, 0.7973], ["C", "1a", 0.2953, 0.8219, 0.2544], ["C", "1a", 0.5007, 0.724, 0.3416], ["C", "1a", 0.6772, 0.8168, 0.5097], ["C", "1a", 0.6815, 0.2567, 0.1595], ["C", "1a", 0.6944, 0.4524, 0.2962], ["C", "1a", 0.8804, 0.5347, 0.4622], ["C", "1a", 0.8811, 0.7252, 0.5816], ["O", "1a", 0.0524, 0.8097, 0.7366], ["O", "1a", 0.1384, 0.7182, 0.097], ["O", "1a", 0.3001, 1.0039, 0.3409], ["O", "1a", 0.4566, 0.2694, 0.681], ["O", "1a", 0.4712, 0.1684, 0.0223], ["O", "1a", 0.504, 0.5416, 0.2355], ["O", "1a", 0.5422, 0.7238, 0.8559], ["O", "1a", 0.8911, 0.2033, 0.1984], ["O", "1a", 0.9878, 0.2983, 0.8562]], "relaxed_in": "r²SCAN", "starting_structure": "a measured one from the Crystallography Open Database"}, "ground_state": {"method": "r²SCAN", "program": "dft", "energy_above_hull_meV_per_atom": 148, "magnetic_order": "none"}, "notes_on_the_results": {"notes": ["The electrons are so heavy that they may hop rather than move in bands, which the calculation assumes.", "The bands have a gap of 3.21 eV, against a gap of 3.22 eV without spin–orbit coupling.", "Within 0.3 eV of their bottom, the conduction bands have minima at the zone-boundary point k = (0.5, 0, −0.5) (one valley). Here k is in the reciprocal axes of the conventional cell. Valleys with a barrier of under 15 meV between them count as one."]}, "run_times": {"this_property": ["r²SCAN+SOC single point with band energies, 2 runs (25 atoms, 48 k-points): 44 s (bands at 86 k-points) and 57 s (bands at 117 k-points) on 16 vCPUs (AMD EPYC).", "BoltzTraP2, band interpolation and Boltzmann transport (25 atoms, 20 bands, 163 irreducible k-points): 6 s on 4 vCPUs (Intel Xeon).", "BoltzTraP2, band interpolation and search for valleys (25 atoms, 20 bands, 163 irreducible k-points): 2 s on 4 vCPUs (Intel Xeon).", "Together these used 27 vCPU-minutes."]}}